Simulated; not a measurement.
{"formula": "C5H9Br3O2", "space_group": "P2_1/m", "property": "band gap", "method": {"name": "HSE06, without phonons or spin–orbit coupling, but for the values that name the coupling", "program": "dft", "known_error": ""}, "notes": ["Coordinates of k are in the reciprocal axes of the conventional cell."], "values": {"band_gap_eV": 3.99, "gap_type": "indirect", "valence_top_at": "zone-boundary point k = (0.5, 0, 0)", "conduction_bottom_at": "zone-boundary point k = (0, 0, 0.5)", "least_direct_gap_eV": 4.35, "least_direct_gap_at": "zone-boundary point k = (0, 0, 0.5)", "band_gap_with_spin_orbit_eV": 4.0}, "structure": {"cell": {"a": 4.064, "b": 18.967, "c": 5.933, "beta": 106.84}, "sites": [["C", "2e", 0.0323, 0.25, 0.3684], ["C", "4f", 0.3461, 0.5202, 0.7674], ["C", "4f", 0.4949, 0.5724, 0.9631], ["H", "2e", 0.7619, 0.25, 0.3601], ["H", "4f", 0.0729, 0.5111, 0.7494], ["H", "4f", 0.235, 0.0834, 0.0238], ["H", "4f", 0.3512, 0.6218, 0.9324], ["H", "4f", 0.3733, 0.5397, 0.6005], ["O", "4f", 0.4734, 0.5454, 0.1836], ["Br", "2e", 0.058, 0.25, 0.0469], ["Br", "4f", 0.2388, 0.1654, 0.5334]], "relaxed_in": "r²SCAN+rVV10", "starting_structure": "a measured one from the Crystallography Open Database"}, "ground_state": {"method": "r²SCAN+rVV10", "program": "dft", "energy_above_hull_meV_per_atom": 257, "band_gap_eV": 2.72, "magnetic_order": "none"}, "notes_on_the_results": {"notes": ["The gap with spin–orbit coupling is HSE06's, plus the 0.01 eV that the coupling adds to the gap in r²SCAN on this structure.", "The remaining notes are on the crystal's structure and ground state.", "Its volume ends 7% smaller than in the measured structure from which it began. The calculation leaves out thermal and zero-point expansion."]}, "run_times": {"this_property": ["HSE06 single point with band energies (38 atoms, 20 k-points, bands at 5 k-points): 15 s on 16 vCPUs (AMD EPYC).", "r²SCAN single point (38 atoms, 20 k-points): 9 s on 4 vCPUs (Intel Xeon).", "r²SCAN single point (38 atoms, 108 k-points): 21 s on 16 vCPUs (Intel Xeon).", "r²SCAN single point with band energies, 3 runs (38 atoms, 20 k-points): from 4 s (bands at 20 k-points) to 13 s (bands at 31 k-points) on 16 vCPUs, summing to 29 s.", "r²SCAN+SOC single point with band energies (38 atoms, 20 k-points, with a search for the band edges over many further k-points): 10 s on 16 vCPUs (AMD EPYC).", "Together these used 21 vCPU-minutes.", "Of these, the runs added for a study of the band edges with spin–orbit coupling (methods run: r²SCAN, r²SCAN+SOC) used 17 vCPU-minutes.", "A calculation may also rest on runs that weren't added for it."]}}